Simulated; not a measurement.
{"formula": "Ca2CoPt3Si4", "space_group": "P-4m2", "property": "orbital make-up of the electronic states", "method": {"name": "r²SCAN, with Löwdin's projections of the states", "program": "our DFT code", "known_error": "In our tests on 61 crystals, our DFT code and VASP agreed within 0.05 eV on a centre and 1 point on a share nine times in ten, but another choice of orbitals often changes a share by 10 to 60% of itself, and typically moves a centre by 0.1 eV, or by 0.3 for an early metal's d and 0.7 for a metal's p."}, "notes": ["Our DFT code projects the states on free atoms' orbitals, made orthogonal by Löwdin's method, and our own script averages over energy, so counts and shares are approximate.", "A shell's centre is the mean energy of the middle 80% of its filled states, over all its element's atoms, and its marks are the means around their 10% and 90% points. Its count includes its share of the bonds, so a formally empty shell has one too.", "Energies are from the Fermi level, and states are counted down to −12 eV, or −17 for Si 3p. A shell may have gaps between its marks, so its centre is a mean and needn't be a level. Weight in a distant band can pull a mark far out, and the centre too.", "Densities of states are of both spins, and are converged to about 5%, except beside narrow peaks and in dips. Those at the Fermi level are averaged over about 0.1 eV, so beside a steep edge they take in its tail.", "The rest of the states lies in shells that aren't named, such as most elements' outer s, or in no orbital, as between the atoms. Most metals' empty p shells aren't projected on, so their neighbours' counts and shares take in part of that weight.", "The empty d shell of Ca is projected on for the shares, and not for the counts.", "The d shell of Ca is wide enough to take in part of the neighbours' states, so its weight at the Fermi level can be too high.", "These states are calculated without spin–orbit coupling, which would split Pt 5d.", "The remaining notes are on the crystal's structure and ground state.", "r²SCAN puts the magnetic metals Cr, Fe and Co too low in energy beside many of their compounds, so one that has been made can seem unstable, most of all where that element is among its competing phases.", "r²SCAN can give a metal moments that are too large, or that the real one lacks, and can choose the wrong order."], "structure": {"cell": {"a": 4.115, "c": 9.954}, "sites": [["Ca", "2g", 0, 0.5, 0.2471], ["Co", "1a", 0, 0, 0], ["Pt", "1b", 0.5, 0.5, 0], ["Pt", "2g", 0, 0.5, 0.6298], ["Si", "1c", 0.5, 0.5, 0.5], ["Si", "1d", 0, 0, 0.5], ["Si", "2g", 0, 0.5, 0.8763]], "relaxed_in": "r²SCAN", "starting_structure": "a calculated one from the Alexandria database"}, "values": {"filled_shells": {"Co 3d": {"electrons_per_atom": 8.0, "centre_eV": -1.93, "lower_mark_eV": -3.6, "upper_mark_eV": -0.7}, "Pt 5d": {"electrons_per_atom": 9.0, "centre_eV": -4.54, "lower_mark_eV": -6.5, "upper_mark_eV": -2.3}, "Si 3p": {"electrons_per_atom": 3.1, "centre_eV": -3.93, "lower_mark_eV": -7.2, "upper_mark_eV": -0.7}}, "states_at_the_fermi_level_per_eV_per_atom": 0.39, "mean_states_per_eV_per_atom_in_ranges_from_the_fermi_level": {"−1.5 to 0 eV": 0.56, "−0.3 to 0 eV": 0.42, "0 to 0.3 eV": 0.35, "0 to 1.5 eV": 0.39}, "shares_at_the_fermi_level_percent": {"Si 3p": 36, "Ca 3d": 18, "Co 3d": 16, "Pt 5d": 16, "the rest": 14}, "states_at_the_fermi_level_per_eV_per_atom_of_its_element": {"Ca 3d": 0.35, "Co 3d": 0.65, "Pt 5d": 0.21, "Si 3p": 0.36}}, "ground_state": {"method": "r²SCAN", "program": "our DFT code", "energy_above_hull_meV_per_atom": 22, "magnetic_order": "antiferromagnetic"}, "notes_on_the_results": {"notes": ["Within 1.5 eV of the Fermi level the density of states, per eV and atom and averaged over about 0.1 eV, is highest (0.71) at the lower end of that range. Within 1.5 eV of the Fermi level it is lowest (0.33) at +0.85 eV."]}, "run_times": {"this_property": ["Our DFT code, r²SCAN single point with density of states, 2 runs (20 atoms, 7×7×7 k-mesh, 12×12×12 k-mesh for the density of states, spin-polarised): 3.8 to 5.2 min each on 16 vCPUs.", "Of these, the runs added for the analysis of the shells (methods run: r²SCAN) used 82 vCPU-minutes.", "Of these, the runs added for the analysis of the Fermi level (methods run: r²SCAN) used 60 vCPU-minutes.", "A calculation may also rest on runs that weren't added for it."]}}